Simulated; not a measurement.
{"formula": "CsKCaI4", "space_group": "I4mm", "property": "effective masses", "method": {"name": "r²SCAN+rVV10 without spin–orbit coupling or phonons, as the bare bands' conductivity masses, averaged over each edge's carriers at 300 K", "program": "The DFT code and BoltzTraP2 26.3.1", "known_error": "In our tests against HSE06 with spin–orbit coupling, r²SCAN's mean masses were 8% off for the electrons of 12 semiconductors and 13% off for the holes of nine, which were mostly too light."}, "notes": ["A carrier's mass is the harmonic mean over directions.", "The distance to the next band is the least at one k-point, among the states within 0.1 eV of the edge.", "Spin–orbit coupling on its heavy atoms can change the masses markedly.", "Values are capped at 50 mₑ. A heavier mass is only rough, and the interpolation's noise can make it far too light.", "Coordinates of k are in the reciprocal axes of the conventional cell.", "The remaining notes are on the crystal's structure and ground state.", "The gap of a halide in r²SCAN+rVV10 is typically 25 to 35% too narrow, by our tests.", "With spin–orbit coupling a gap in r²SCAN+rVV10 is usually too narrow, so it needn't be nearer the real one than the gap without."], "values": {"electron_mass_mₑ": 0.62, "electron_masses_by_direction_mₑ": {"in the ab plane": 0.41, "along c": "over 50"}, "electron_density_of_states_mass_mₑ": 1.4, "effective_density_of_conduction_states_at_300_K_per_cm3": 4.1e+19, "conduction_bottom_at": "Γ", "distance_to_the_next_conduction_band_eV": 0.19, "hole_mass_mₑ": 2.3, "hole_masses_by_direction_mₑ": {"in the ab plane": 3.2, "along c": 1.5}, "hole_density_of_states_mass_mₑ": 3.6, "effective_density_of_valence_states_at_300_K_per_cm3": 1.7e+20, "valence_top_at": "zone-boundary point k = (0.5, 0.5, 0)", "distance_to_the_next_valence_band_eV": 0.03}, "structure": {"cell": {"a": 6.035, "c": 18.432}, "sites": [["Cs", "2a", 0, 0, 0], ["K", "2a", 0, 0, 0.275], ["Ca", "2a", 0, 0, 0.6349], ["I", "2a", 0, 0, 0.4664], ["I", "2a", 0, 0, 0.8023], ["I", "4b", 0, 0.5, 0.1423]], "relaxed_in": "r²SCAN+rVV10", "starting_structure": "a calculated one from the Alexandria database"}, "ground_state": {"method": "r²SCAN+rVV10", "program": "dft", "energy_above_hull_meV_per_atom": 71, "magnetic_order": "none"}, "notes_on_the_results": {"notes": ["Electrons, whose edge lies at Γ: 0.41 mₑ in the ab plane and 300 along c, with a harmonic mean of 0.62. Their density-of-states mass, with all bands and valleys, is 1.38 mₑ. At the edge's own wavevector, the next band lies 0.19 eV higher. Among the states within 0.1 eV of the edge, that vertical distance is no smaller."]}, "run_times": {"this_property": ["r²SCAN+rVV10 single point with band energies (7 atoms, 32 k-points, bands at 20 k-points): 22 s on 4 vCPUs (Intel Xeon).", "r²SCAN+rVV10 single point with band energies, 5 runs (7 atoms, 32 k-points): from 21 s (bands at 136 k-points) to 61 s (bands at 320 k-points) on 16 vCPUs (Intel Xeon), summing to 3.1 min.", "BoltzTraP2, band interpolation and Boltzmann transport (7 atoms, 6 bands, 425 irreducible k-points): 8 s on 4 vCPUs (Intel Xeon).", "Together these used 52 vCPU-minutes."]}}